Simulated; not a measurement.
{"property": "capture of carriers at a defect's level", "host": "silicon", "formula": "Si", "space_group": "Fd-3m", "defect": "Au on a site of Si next to N on a site of Si", "symbol": "Au_Si–N_Si", "level": "(+1/0)", "series": ["Capture at the levels of Au_Si–N_Si in silicon", "Capture at the (+1/0) level of Au_Si in silicon, alone and with a neighbouring defect", "Capture at the (+1/0) level of N_Si in silicon, alone and with a neighbouring defect"], "method": "Every value is calculated by DFT, and not measured, in our plane-wave PAW DFT code. Each is under its method's name: the screened hybrid HSE06; DD-r²SCAN, which is r²SCAN with a share of 1/ε∞ = 0.089 of unscreened exact exchange; the middle-range hybrid HISS; or plain r²SCAN, whose gap is too narrow. The cell has 216 sites, on r²SCAN's lattice, with a shifted 2×2×2 k-mesh and smooth cutoffs centred on 480 eV (HSE06 and HISS) and 510 eV (DD-r²SCAN and r²SCAN). Each charge's start came from a search of many sites, shapes and spins in r²SCAN and HSE06, on an earlier build. HSE06 relaxed those starts. To find two states that a downhill path joins, one charge's structure is then given the other charge and relaxed. Each method relaxed both states at those spins, and followed each along the line through the minima, with closed shells kept unpolarised. Lower electronic states were searched for at both minima's structures, and not at the other points. The points take a looser SCF tolerance than the default, which moved a test's energy by under 0.2 meV. Where the carrier leaves its orbital on the defect, the difference of the two curves is extended as a straight line. Levels have Kumagai and Oba's correction (Phys. Rev. B 89, 195205), and count from that method's own band edges. Cross-sections follow Alkauskas, Yan and Van de Walle (Phys. Rev. B 90, 075202), on each method's anharmonic curves. All take HSE06's electron–phonon coupling with the bands within 26 meV of the edge, uncorrected for the cell's charge, and a point charge's Sommerfeld factor at HSE06's harmonic mean mass. That analysis is by our own code. There is no spin–orbit coupling, dispersion term, vibrational entropy or narrowing of the gap by vibrations.", "lab_check": {"result": "This kind missed most of the marks that were set before it was compared with measurements. Only its levels passed. The figures are HSE06's, mostly for Si, Ge and GaN, and no gate oxide or silicon nitride was checked.", "levels": "Passed in HSE06 and DD-r²SCAN, and missed in the other two. 55 of 57 were found, and missed by 0.13 eV on average (10% of the gap), and by up to 0.67. DD-r²SCAN's missed by 0.13, HISS's by 0.18 and r²SCAN's by 0.28. Differences within a host missed by 0.14 eV, which is 90% of their mean size, though those over 0.2 eV had the right sign in 93% of pairs. The only three in oxides (Ga₂O₃ and ZnO) were all about 0.4 eV too shallow (34 to 71% of their depth). HSE06's gaps of GaN and AlN are 8% too narrow, and the other hybrids' 5 to 16% too wide. Oxides' gaps may be further off.", "relaxation_energies": "Missed. 20 were too large by 0.17 eV on average (53% of the measured mean), as an offset and not a factor, and the other hybrids' were larger still. In GaN about 0.07 eV of that comes from how the measured ones are defined. Changes within a host were good to 28%, and those over 0.1 eV had the right sign in 96% of pairs. Ten phonon energies were 37% too low, largely as they leave out the ions beyond the cell.", "light": "Missed. All 16 energies were too low, by 0.45 eV on average (17%; DD-r²SCAN's missed by 12% and HISS's by 11%) and by up to 1.3 in ZnO, though changes over 0.2 eV within a host all had the right sign. Ten widths in GaN were within 11% on average, but their order was unreliable.", "cross_sections": "Missed badly. 30 of 44 got a value. The 16 that release under three times their relaxation energy were off by a median factor of 10, and by up to 10⁵. The other 14 were off by a median factor of about 6,000, and by up to 10¹⁰ or more, nearly all too low, as were all 7 at attractive centres.", "barriers": "Missed. The cross-sections' own had a value for only 11, which missed by 0.02 eV on average, or as much as their size. Of the 16 classical barriers on the curves, 8 were under 0.1 eV, and the rest were 0.12 to 2.3 eV. So a high barrier or a small cross-section here doesn't show that the real capture is slow."}, "known_error": "A random sample, of 69 levels of 25 defects, was repeated in HSE06 in a cell about twice as large, at one k-point. In gaps over 2 eV the levels moved by 0.3% of the gap on average, the relaxation energies by 1.5% of their mean and the barriers by 5% of theirs. In narrower gaps those were 1.3%, 7% and 27%, the last mostly in a few cases. Cross-sections typically moved under twofold, but at worst by over 10⁵ (in Ge). By the later, fuller set of those repeats, about one in nine distances between the minima, and one in seven Huang–Rhys factors, moved by 10% or more. Searching 26 crossings in all coordinates changed their barriers by about 20% of their mean, and lowered 5 by over 0.1 eV. In a small cell, VASP's HSE06 repeated 172 sums of the two relaxation energies to 0.3% of their mean in the wider gaps, and to 0.5% in the narrower. In one more it ended in another electronic state, and was 55% higher. A barrier that rests on an extended curve is rough. Searching 61 defects again, with three times the random moves, found a lower state at 7 of their 183 stable charges (4%).", "definitions": "Q is the mass-weighted distance along the straight line from the higher charge's minimum (x = 0) to the lower's (x = 1). A charge's relaxation energy is its energy at the other's structure above its own minimum. Its phonon energy is from the cell's curvature along Q about that minimum, and its Huang–Rhys factor counts the phonons in its relaxation. A barrier on the curves is the least classical energy at which the two states meet, with the carrier at its band's edge. Tunnelling or a crossing off the line can make a real activation energy far lower, and a repulsive centre's field adds to it. Marcus's is (released − λ)²/4λ, for the mean relaxation energy λ, where the two are within twofold. A capture is inverted if it releases more than the final charge's relaxation energy. Light's energies are vertical ones, between the level and that band's edge. They're given where they lie in the gap and both charges keep the carrier on the defect, and don't show that it glows. A width is at half height, for a Gaussian. It takes one vibration along the line for all those in the cell, and so is narrower than they would give wherever soft and stiff ones both take part. A cross-section is for direct capture by many phonons alone, into one final structure, and is the coefficient over √(3kT/m), with the density-of-states mass. It leaves out capture through excited or hydrogen-like states, other vibrations, Auger capture and light, so a real one can be far larger. The carrier is taken to be in its band, though many oxides trap holes by themselves. A host's atom between the sites, with an empty site beside it, has sometimes just swung aside by about 1 Å, with its bonds whole. A small v is a vacancy.", "notes_with_values_in_HSE06_unless_they_name_another_method": ["Some of these results are doubtful; see the notes after them."], "band_gap_eV": {"HSE06": 1.14, "DD-r²SCAN": 1.15, "HISS": 1.42, "r²SCAN": 0.77}, "level_above_valence_band_eV": {"HSE06": 0.2, "DD-r²SCAN": 0.17, "HISS": 0.27, "r²SCAN": 0.05}, "distance_between_the_minima_u½Å": {"HSE06": 1.67, "DD-r²SCAN": 1.58, "HISS": 1.77, "r²SCAN": 1.33}, "longest_move_of_an_atom_Å": {"HSE06": 0.1, "DD-r²SCAN": 0.09, "HISS": 0.1, "r²SCAN": 0.08}, "states": [{"charge": 1, "net_spin_μB": 1, "structure_in_HSE06": "One Au lies on a 4-fold site of Si, with 3 Si at 2.43 to 2.44 Å and 1 N at 2.88 Å. One N lies 0.50 Å from a 4-fold site of Si, with 3 Si at 1.85 to 1.86 Å. Those two atoms are 2.88 Å apart.", "relaxation_energy_eV": {"HSE06": 0.11, "DD-r²SCAN": 0.1, "HISS": 0.14, "r²SCAN": 0.05}, "phonon_energy_meV": {"HSE06": 19, "DD-r²SCAN": 19, "HISS": 19, "r²SCAN": 18}, "Huang_Rhys_factor": {"HSE06": 6.0, "DD-r²SCAN": 5.2, "HISS": 7.1, "r²SCAN": 2.6}}, {"charge": 0, "net_spin_μB": 2, "structure_in_HSE06": "One Au lies on a 4-fold site of Si, with 3 Si at 2.41 Å and 1 N at 2.95 Å. One N lies 0.53 Å from a 4-fold site of Si, with 3 Si at 1.85 Å. Those two atoms are 2.95 Å apart.", "relaxation_energy_eV": {"HSE06": 0.12, "DD-r²SCAN": 0.11, "HISS": 0.14, "r²SCAN": 0.08}, "phonon_energy_meV": {"HSE06": 19, "DD-r²SCAN": 19, "HISS": 19, "r²SCAN": 19}, "Huang_Rhys_factor": {"HSE06": 6.2, "DD-r²SCAN": 5.7, "HISS": 7.1, "r²SCAN": 4.1}}], "electron_capture": {"reaction": "Au_Si–N_Si(+1) + e⁻ → Au_Si–N_Si(0)", "centre": "attractive", "energy_released_eV": {"HSE06": 0.94, "DD-r²SCAN": 0.98, "HISS": 1.16, "r²SCAN": 0.72}, "barrier_rests_on_an_extended_curve_in": "HSE06, DD-r²SCAN and r²SCAN", "barrier_on_the_curves_eV": {"HSE06": 1.81, "DD-r²SCAN": "over 2.5", "HISS": "over 2.5", "r²SCAN": 1.22}, "Marcus's_barrier_eV": {"HSE06": 1.5, "DD-r²SCAN": 1.86, "HISS": 1.91, "r²SCAN": 1.75}, "emitted_light_eV": {"HSE06": 0.83, "DD-r²SCAN": 0.87, "HISS": 1.02, "r²SCAN": 0.64}, "its_width_at_0_K_eV": {"HSE06": 0.11, "DD-r²SCAN": 0.11, "HISS": 0.12, "r²SCAN": 0.1}, "absorbed_light_that_frees_the_carrier_eV": {"HSE06": 1.05, "DD-r²SCAN": 1.08, "HISS": 1.29, "r²SCAN": 0.77}, "doubts_on_the_cross_section": "In HSE06 the capture releases over three times its relaxation energy, where one vibration gives far too little, and other routes usually take over. An attractive centre often captures much faster through its hydrogen-like states.", "direct_multiphonon_cross_section_at_300_K_cm²": {"HSE06": "under 1e-24", "DD-r²SCAN": "under 1e-24", "HISS": "under 1e-24", "r²SCAN": "under 1e-24"}, "in_HSE06": {"coupling_eV_per_u½Å": 0.0035, "coupling_taken_at": "Au_Si–N_Si(+1)", "Sommerfeld_factor_at_300_K": 7.4}}, "hole_capture": {"reaction": "Au_Si–N_Si(0) + h⁺ → Au_Si–N_Si(+1)", "centre": "neutral", "energy_released_eV": {"HSE06": 0.2, "DD-r²SCAN": 0.17, "HISS": 0.27, "r²SCAN": 0.05}, "barrier_rests_on_an_extended_curve_in": "HSE06, DD-r²SCAN, HISS and r²SCAN", "barrier_on_the_curves_eV": {"HSE06": 0.02, "DD-r²SCAN": 0.01, "HISS": 0.03, "r²SCAN": 0.0}, "Marcus's_barrier_eV": {"HSE06": 0.02, "DD-r²SCAN": 0.01, "HISS": 0.03, "r²SCAN": 0.0}, "emitted_light_eV": {"HSE06": 0.09, "DD-r²SCAN": 0.07, "HISS": 0.13}, "absorbed_light_that_frees_the_carrier_eV": {"HSE06": 0.32, "DD-r²SCAN": 0.28, "HISS": 0.4, "r²SCAN": 0.13}, "direct_multiphonon_cross_section_at_300_K_cm²": {"HSE06": 1.2e-14, "DD-r²SCAN": 1.3e-14, "HISS": 8.5e-15, "r²SCAN": 9.6e-15}, "its_range_among_the_hybrids_in_decades": 0.2, "in_HSE06": {"coupling_eV_per_u½Å": 0.018, "coupling_taken_at": "Au_Si–N_Si(+1)", "Sommerfeld_factor_at_300_K": 1.0, "coefficient_at_300_K_cm³_per_s": 1.9e-07, "cross_section_cm²": {"150 K": 1.4e-14, "450 K": 1.1e-14}, "its_activation_energy_near_300_K_eV": -0.01}}, "agreement_between_methods": {"the_level_lies": {"in the gap's lower half": "HSE06, DD-r²SCAN, HISS and r²SCAN"}, "the_lower_barrier_on_the_curves_is": {"the hole's": "HSE06, DD-r²SCAN, HISS and r²SCAN"}, "the_electron's_capture_is": {"inverted": "HSE06, DD-r²SCAN, HISS and r²SCAN"}, "the_hole's_capture_is": {"inverted": "HSE06, DD-r²SCAN, HISS and r²SCAN"}, "range_of_λ_among_the_hybrids_as_percent_of_its_mean": 28}, "atoms_in_HSE06": {"orbital_that_takes_the_carrier": "By Löwdin's projections at x = 0.5 and one k-point, which can make like atoms differ, it has 23% on Si6 (mostly p), 22% on Si5 (mostly p) and 11% on Au1 (mostly d), and 14% on the half of the atoms that is furthest from the defect.", "bonds_and_near_distances_that_change_most_Å_from_+1_to_0": ["Si7–Si5 2.380 → 2.338", "Si8–Si6 2.376 → 2.338", "Si8–Si10 2.399 → 2.363", "Si9–Si7 2.397 → 2.363", "Si6–Au1 2.439 → 2.410", "Si5–Au1 2.432 → 2.410"], "columns": "atom | place at x = 0, in Å from the defect's middle | move to x = 1, in Å | moments at x = 0 and 1, in μB", "nearest_atoms": ["Au1 | -0.83 0.81 0.84 | -0.02 0.07 0.00 | 0.21 0.43", "N1 | 0.83 -0.81 -0.84 | 0.01 -0.01 -0.02 | 0.00 0.01", "Si1 | 1.76 -1.74 0.47 | -0.01 0.02 0.01 | 0.00 0.01", "Si2 | -0.48 -1.74 -1.77 | -0.01 0.01 0.01 | 0.00 0.01", "Si3 | 1.76 0.51 -1.77 | -0.01 0.00 0.00 | 0.01 0.01", "Si4 | -2.28 -0.56 2.23 | 0.05 0.02 -0.01 | 0.19 0.22", "Si5 | 0.53 2.33 2.17 | 0.04 -0.08 0.05 | 0.09 0.22", "Si6 | -2.19 2.31 -0.52 | -0.04 -0.06 -0.05 | 0.05 0.22", "Si7 | 1.85 0.83 3.45 | 0.06 0.01 0.06 | 0.00 0.05", "Si8 | -3.47 0.82 -1.86 | -0.05 0.02 -0.06 | 0.01 0.05", "Si9 | 3.23 2.20 4.85 | 0.04 -0.01 0.04 | 0.00 0.03", "Si10 | -4.86 2.20 -3.24 | -0.04 -0.01 -0.04 | 0.00 0.03"]}, "curves_in_HSE06": {"columns": "x | Q in u½Å | the cell's energy in eV above its own minimum, of Au_Si–N_Si(+1) | of Au_Si–N_Si(0). Brackets mark a point that the curve leaves out, as one charge's electrons are changing their state there or before it, and a dash one that wasn't obtained.", "points": ["-4.88 | -8.17 | 2.566 | (3.536)", "-3.50 | -5.86 | 1.382 | 2.230", "-2.27 | -3.79 | 0.594 | 1.208", "-1.10 | -1.84 | 0.142 | 0.510", "0.00 | 0.00 | 0.000 | 0.117", "0.25 | 0.42 | 0.007 | 0.066", "0.50 | 0.84 | 0.029 | 0.029", "0.75 | 1.26 | 0.064 | 0.007", "1.00 | 1.67 | 0.112 | 0.000", "2.09 | 3.50 | (0.225) | 0.140", "3.26 | 5.46 | – | 0.596", "4.49 | 7.51 | – | 1.378", "5.95 | 9.96 | – | 2.559"]}, "host_crystal": {"primitive_cell_Å": ["0.0000 2.7221 -2.7221", "-2.7221 -2.7221 0.0000", "0.0000 2.7221 2.7221"], "supercell_matrix": [[-3, -6, -3], [-3, 0, 3], [-3, 0, -3]], "nearest_image_Å": 16.3, "means_over_directions_in_HSE06": {"optical_permittivity": 11.22, "static_permittivity": 11.2}, "masses_of_one_band_and_valley_in_HSE06": {"electron": {"density_of_states": 0.32, "harmonic_mean": 0.26}, "hole": {"density_of_states": 0.57, "harmonic_mean": 0.22}}}, "notes_on_the_results": {"notes_with_values_in_HSE06_unless_they_name_another_method": ["Au_Si–N_Si(0) has parallel spins that are shared among several atoms, which a hybrid's single determinant may favour too much.", "In the search for starts Au_Si–N_Si(0) had another spin within 0.1 eV, so its spin is undecided.", "In DD-r²SCAN and r²SCAN the carrier changes its orbital on the defect between the minima. The curves keep to one orbital, so barriers beyond that change are less sure."]}, "run_times": ["HSE06 relaxation and search for lower electronic states in our DFT code, 3 runs (216 atoms): 59 to 92 s each on one H100.", "HSE06 in our DFT code: both charges' relaxations, the points of both curves, and the searches for lower electronic states (216 atoms): 714 s on one H100.", "HSE06 relaxation of the perfect supercell, and band edges in the primitive cell, in our DFT code (216 atoms): 28 s on one H200.", "HSE06 electron–phonon couplings with the band edges in our DFT code (216 atoms): 415 s on one H100.", "DD-r²SCAN in our DFT code: both charges' relaxations, the points of both curves, and the searches for lower electronic states (216 atoms): 1,042 s on one H100.", "DD-r²SCAN relaxation of the perfect supercell, and band edges in the primitive cell, in our DFT code (216 atoms): 21 s on one H200.", "HISS in our DFT code: both charges' relaxations, the points of both curves, and the searches for lower electronic states (216 atoms): 802 s on one H100.", "HISS relaxation of the perfect supercell, and band edges in the primitive cell, in our DFT code (216 atoms): 29 s on one H200.", "r²SCAN in our DFT code: both charges' relaxations, the points of both curves, and the searches for lower electronic states (216 atoms): 3,277 s on 32 vCPUs (AMD EPYC).", "r²SCAN relaxation of the perfect supercell, and band edges in the primitive cell, in our DFT code (216 atoms): 48 s on 32 vCPUs (AMD EPYC)."]}